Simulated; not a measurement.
{"formula": "MnPt3O6", "space_group": "Cmmm", "property": "relaxed structure and formation energy", "method": {"name": "r²SCAN+U (U = 1.7 eV on Mn)", "program": "our DFT code", "known_error": "On oxides and halides with a U in our tests, it missed measured formation enthalpies by 0.03 eV per atom and volumes by 1% on average. Its competing phases and elements may have used any of our builds. Put on one zero, their energies agreed within 0.13 meV per atom in nine of ten, but about one magnetic run in fifty ended in another state."}, "notes": ["A learned potential took the relaxation's first steps, and DFT finished it. No distortion of lower symmetry was looked for, except any that an order of spins or orbitals brings, so the crystal may be unstable against one.", "The values with spin–orbit coupling rest on a further run, with no atom moved and the spins started along c. All the others leave it out. In our tests on six compounds, our DFT code and VASP differed by 0.01 eV per atom on average in the coupling's effect on the formation energy.", "The hull is built from a list of measured and predicted phases of these elements, in the same method. Most of those were relaxed by a learned potential and then loosely by DFT, which in a few left the potential's cell as it was.", "The energies of the metals with a U, and of O₂, F₂ and Cl₂, each have a shift that is fitted to measured formation enthalpies.", "A label such as Pt1 counts that element's sites, in the structure's order.", "The formation energy is relative to Mn's fitted energy, fcc Pt and O₂'s fitted energy.", "Our list of phases has no other structure of this formula, so none was compared.", "Its gap is called direct or indirect in the zone of the magnetic cell, which is twice as large as the crystal's primitive cell and folds its bands.", "In our tests on oxides of divalent Mn or Ni, the gap in r²SCAN with a U was mostly too narrow, by up to 1.8 eV.", "r²SCAN+U can choose the wrong magnetic order, or give one to a crystal that really has none."], "caution": "Some of these results are doubtful; see the notes after them.", "structure": {"cell": {"a": 7.153, "b": 10.042, "c": 3.185}, "sites": [["Mn", "2a", 0, 0, 0], ["Pt", "2b", 0.5, 0, 0], ["Pt", "4f", 0.25, 0.25, 0.5], ["O", "4j", 0, 0.1534, 0.5], ["O", "8p", 0.2102, 0.372, 0]], "relaxed_in": "r²SCAN+U (U = 1.7 eV on Mn)", "before_relaxation": {"source": "a calculated one from the Materials Project", "space_group": "Cmmm", "cell": {"a": 7.143, "b": 10.04, "c": 3.197}, "sites": [["Mn", "2a", 0, 0, 0], ["Pt", "2b", 0.5, 0, 0], ["Pt", "4f", 0.25, 0.25, 0.5], ["O", "4j", 0, 0.1514, 0.5], ["O", "8p", 0.2114, 0.3723, 0]]}}, "values": {"formation_energy_eV_per_atom": -1.038, "energy_above_hull_meV_per_atom": 0, "band_gap_eV": 0.49, "gap_is_direct": true, "least_direct_gap_eV": 0.49, "density_g_per_cm3": 10.69, "volume_Å3_per_atom": 11.44, "magnetic_order": "antiferromagnetic", "kind_of_order_is_decided_in_this_method": true, "net_moment_μB_per_formula_unit": 0.0, "formation_energy_with_spin_orbit_eV_per_atom": -1.05, "band_gap_with_spin_orbit_eV": 0.45, "dimensions_of_bonding": 3, "is_polar": false, "nearest_neighbours_Å": {"Pt–O": 1.98, "Mn–O": 2.22}, "neighbours": {"Mn": "8 O (4 at 2.22 and 4 at 2.44 Å) [distorted MnO₈ cube]", "Pt1": "4 O at 1.98 Å [PtO₄ square, angles 81 to 99°]", "Pt2": "6 O at 2.03 Å [PtO₆ octahedron, angles 77 to 103°]", "O1": "2 Pt at 2.03 Å and 2 Mn at 2.22 Å", "O2": "3 Pt (1 at 1.98 and 2 at 2.03 Å) and 1 Mn at 2.44 Å"}, "shortest_distances_of_other_pairs_Å": {"Mn–Mn": 3.18, "Pt–Pt": 3.18, "Mn–Pt": 3.47}, "lowest_mixture_of_other_formulas": [{"formula": "Pt3O4", "space_group": "Pm-3n", "share_of_atoms": 0.525, "formation_energy_eV_per_atom": -0.66, "structure_is_from": "the Materials Project"}, {"formula": "Mn2O3", "space_group": "Pbca", "share_of_atoms": 0.25, "formation_energy_eV_per_atom": -2.018, "structure_is_from": "the Materials Project"}, {"formula": "PtO2", "space_group": "Pnnm", "share_of_atoms": 0.225, "formation_energy_eV_per_atom": -0.724, "structure_is_from": "the Materials Project"}], "energy_above_that_mixture_meV_per_atom": -25}, "notes_on_the_results": {"notes": ["Through its 8 O, Mn shares edges with 2 Mn and 10 Pt. Through its 4 O, Pt1 shares edges with 2 Mn, and corners with 8 Pt (Pt–O–Pt 120°). Through its 6 O, Pt2 shares edges with 4 Mn and 2 Pt, and corners with 6 Pt (Pt–O–Pt 120 to 123°).", "The relaxed crystal is itself among the listed phases, one from the Materials Project, and the Materials Project or the COD lists a sample in its space group.", "Occupations of the d shells' natural orbitals, out of 1 for each spin, with U = 1.7 eV on Mn: Mn, majority 1.00, 0.99 × 3, 0.98 and minority 0.10, 0.06, 0.04, 0.03, 0.01.", "The electrons with a U may settle in several states, and this is the lowest that a search found in this cell."]}, "run_times": {"relaxation_and_ground_state": ["Our DFT code, r²SCAN+U single point, 17 runs (spin-polarised): from 6 s (10 atoms, 105 k-points) to 26 s (20 atoms, 84 k-points, light settings) on 4 vCPUs (AMD EPYC), summing to 3.9 min.", "Our DFT code, r²SCAN+U single point, 5 runs (spin-polarised): from 11 s (20 atoms, 80 k-points, light settings) to 17 s (40 atoms, 48 k-points, light settings) on 16 vCPUs (AMD EPYC), summing to 67 s.", "Our DFT code, r²SCAN+U search for the lowest filling of the orbitals, 2 runs (spin-polarised, light settings): 5 s (10 atoms, 45 k-points) and 10 s (20 atoms, 16 k-points) on 4 vCPUs (AMD EPYC).", "Our DFT code, r²SCAN+U relaxation, 2 runs (spin-polarised): 9 s (10 atoms, 150 k-points, 5 steps) and 17 s (20 atoms, 180 k-points, 4 steps) on 16 vCPUs (AMD EPYC).", "Our DFT code, r²SCAN+U single point with band energies, 3 runs (20 atoms, spin-polarised): from 11 s (72 k-points, bands at 11 k-points) to 24 s (180 k-points, bands at 103 k-points) on 16 vCPUs (AMD EPYC), summing to 52 s.", "Our DFT code, r²SCAN+U+SOC single point with band energies (20 atoms, 72 k-points, bands at 11 k-points): 88 s on 16 vCPUs (AMD EPYC).", "Together these used 79 vCPU-minutes."]}}